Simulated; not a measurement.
{"formula": "Fe5Nb(PO4)6", "space_group": "P1", "property": "band gap and magnetic moments under pressure", "method": {"name": "r²SCAN+U (U = 2.5 eV on Fe), from cells of slightly less and more volume with the shape and atoms relaxed, at 0 K", "program": "dft", "known_error": "In our tests of r²SCAN on nine mostly stiff crystals without moments, the gap's dE/d ln V was on average 1.0 eV from the measured one and its dE/dP 7 meV per GPa, though a soft crystal's error per GPa can be many times that, and those tests say nothing of a magnet's slopes."}, "notes": ["The remaining notes are on the crystal's structure and ground state.", "In our tests on oxides, the gap in r²SCAN with a U missed measured ones by 0.5 eV on average, and was about as often too wide as too narrow.", "r²SCAN+U can choose the wrong magnetic order, or give one to a crystal that really has none.", "With a U, an order of the d orbitals can distort a crystal far more than it really does."], "caution": "The crystal's structure or ground state is in some doubt; see the notes after the results.", "values": {"gap_slope_with_pressure_meV_per_GPa": -30.3, "gap_slope_with_log_volume_eV": 4.04, "least_direct_gap_slope_with_log_volume_eV": 4.14, "log_moment_slope_with_log_volume": 0.0, "hydrostatic_bulk_modulus_GPa": 133}, "structure": {"cell": {"a": 8.463, "b": 8.536, "c": 8.539, "alpha": 60.67, "beta": 60.96, "gamma": 60.94}, "sites": [["Fe", "1a", 0, 0, 0], ["Fe", "1a", 0.1414, 0.1419, 0.1418], ["Fe", "1a", 0.3551, 0.3516, 0.3511], ["Fe", "1a", 0.4979, 0.4959, 0.4967], ["Fe", "1a", 0.6391, 0.6389, 0.6398], ["Nb", "1a", 0.8545, 0.8522, 0.8521], ["P", "1a", 0.0431, 0.4467, 0.7428], ["P", "1a", 0.2519, 0.9527, 0.5348], ["P", "1a", 0.4457, 0.7422, 0.0402], ["P", "1a", 0.5379, 0.249, 0.9537], ["P", "1a", 0.7439, 0.0409, 0.4454], ["P", "1a", 0.9533, 0.5343, 0.2507], ["O", "1a", 0.0561, 0.257, 0.9063], ["O", "1a", 0.0896, 0.9288, 0.7359], ["O", "1a", 0.1114, 0.5039, 0.3084], ["O", "1a", 0.1753, 0.9961, 0.3858], ["O", "1a", 0.2381, 0.4442, 0.5875], ["O", "1a", 0.2531, 0.9036, 0.0558], ["O", "1a", 0.3082, 0.1112, 0.5038], ["O", "1a", 0.3888, 0.1712, 0.9977], ["O", "1a", 0.4081, 0.7573, 0.552], ["O", "1a", 0.4454, 0.5849, 0.2326], ["O", "1a", 0.4911, 0.6783, 0.883], ["O", "1a", 0.5071, 0.3048, 0.1116], ["O", "1a", 0.5511, 0.4072, 0.7597], ["O", "1a", 0.5874, 0.234, 0.4423], ["O", "1a", 0.6104, 0.8151, 0.9859], ["O", "1a", 0.6799, 0.8828, 0.4907], ["O", "1a", 0.7409, 0.0875, 0.9304], ["O", "1a", 0.7567, 0.5489, 0.4069], ["O", "1a", 0.8148, 0.987, 0.6108], ["O", "1a", 0.8861, 0.4923, 0.6759], ["O", "1a", 0.9058, 0.0583, 0.2546], ["O", "1a", 0.9307, 0.7348, 0.0878], ["O", "1a", 0.9882, 0.6116, 0.8134], ["O", "1a", 0.998, 0.3855, 0.1747]], "relaxed_in": "r²SCAN+U (U = 2.5 eV on Fe)", "starting_structure": "a calculated one from the Materials Project"}, "ground_state": {"method": "r²SCAN+U", "program": "dft", "energy_above_hull_meV_per_atom": 26, "band_gap_eV": 1.67, "magnetic_order": "ferrimagnetic", "kind_of_order_is_decided_in_this_method": false}, "notes_on_the_results": {"notes": ["With 2% less and more volume (steps of 0.02 in ln V), and the shape and atoms relaxed, in the same magnetic order, the pressure changes by +2.79 and −2.55 GPa, which is a bulk modulus of 133 GPa. Each 1% of volume changes a by 0.34%, b by 0.43% and c by 0.44%, and the angles too.", "The r²SCAN+U gap changes by −81 meV when squeezed and by +81 meV when stretched, so dE/d ln V is 4.04 eV and dE/dP is −30.3 meV per GPa.", "The least direct gap changes by −83 meV when squeezed and by +83 meV when stretched, so its dE/d ln V is 4.14 eV and its dE/dP is −31.0 meV per GPa.", "The integral of the spin density's size, which is 0.63 μB per atom, changes by +0.01% when squeezed and by 0.00% when stretched, so d ln m/d ln V is 0.00. The net moment doesn't change.", "The remaining notes are on the crystal's structure and ground state.", "The crystal's structure is within 0.1 Å of space group R3.", "The crystal's relaxation began in space group R3 with 36 atoms in the primitive cell, and didn't keep that symmetry.", "The magnetic order is undecided, since the lowest states are too close to rank with confidence.", "The gap depends on the order: in r²SCAN+U and on the same k-points, another state, with opposed spins and no net moment, has a gap that is 0.05 eV wider."]}, "run_times": {"this_property": ["r²SCAN+U relaxation in a fixed cell, 9 runs (36 atoms, 108 k-points, spin-polarised): from 5.7 min (4 steps) to 17 min (11 steps) on 16 vCPUs (AMD EPYC), summing to 96 min.", "r²SCAN+U single point with band energies, 3 runs (36 atoms, 108 k-points, spin-polarised): from 1.9 min to 3.9 min (both of those: bands at 51 k-points) on 16 vCPUs (AMD EPYC), summing to 9.6 min.", "Together these used 28 vCPU-hours."]}}